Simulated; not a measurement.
{"formula": "PuSiPO", "space_group": "Pmc2_1", "property": "altermagnetism and spin splitting", "method": {"name": "r²SCAN", "program": "dft", "known_error": "Its classing of a given order agreed with a second analysis for all 137 antiferromagnets in our tests, so it is as sure as the calculated order and structure."}, "notes": ["These values belong to the calculated collinear order, which may well not be the real one, and another order would have others.", "The values leave out spin–orbit coupling.", "The remaining notes are on the crystal's structure and ground state.", "A partly filled 5f shell has several states in r²SCAN, and a calculation can end in one that is up to 0.1 eV per atom above the lowest, with another gap and another ranking of the magnetic orders. In our tests, r²SCAN's volumes for metals with moments on plutonium ran from 6% too small to 10% too large.", "The moments on plutonium are the spins alone, without the orbital moment, which opposes the spin and is usually as large or larger. The real moments on plutonium, and their order, may be quite different, and in many such metals they vanish. With five 5f electrons plutonium's real moment is about 1 μB at most, and with six it is zero, so a larger spin here doesn't mean a larger real moment.", "DFT can miss strong correlation in the 5f bands of plutonium, so the real states at the Fermi level may be quite different.", "r²SCAN can give a metal moments that are too large, or that the real one lacks, and can choose the wrong order."], "structure": {"cell": {"a": 4.664, "b": 5.755, "c": 5.56}, "sites": [["Pu", "2a", 0, 0.2524, 0], ["Si", "2b", 0.5, 0.1673, 0.4407], ["P", "2a", 0, 0.2524, 0.4935], ["O", "2b", 0.5, 0.0968, 0.1143]], "relaxed_in": "r²SCAN", "starting_structure": "a calculated one from the Open Quantum Materials Database"}, "values": {"is_altermagnet": false, "largest_spin_moment_within_a_sphere_μB": 4.78, "best_other_order_less_best_altermagnet_meV_per_magnetic_atom": -58}, "ground_state": {"method": "r²SCAN", "program": "dft", "energy_above_hull_meV_per_atom": 566, "magnetic_order": "antiferromagnetic"}, "notes_on_the_results": {"notes": ["In the calculated order, spins are parallel out to 4.02 Å, and opposed in all of the Pu–Pu pairs at 4.66 Å and in none at 5.56 Å. The real crystal's pattern can be another.", "It isn't an altermagnet, since a translation takes one spin's atoms to the other's, which makes the two spins' bands the same at every k-point. Of the orders that were searched, the best altermagnet lies 58 meV per Pu higher. That compares the best order of each sort on the structure and k-points of the search's rougher runs, and so leaves out what each gains by relaxing."]}}